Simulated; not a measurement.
{"subject": "A step of wet etching: the Ge–Si bond of GeH₂(SiH₃)–SiH₃, attacked in water by H₂O₂, as an oxidant, with no further water molecules", "context": "The cluster is a free molecule that stands for one site of SiGe, with no lattice to hold it. The etchant is met in peroxide baths. Clusters and etchants are crossed systematically, so this needn't be a workable etch, and one step's rate isn't a film's etch rate.", "cluster_smiles": "[SiH3][GeH2:1][SiH3:2]", "etchant_smiles": "[OH:3][OH:4]", "numbered_atoms": "1 is the centre, 2 leaves it, and 3 or an atom like it attacks, and parts from 4. Protons on N, O, S and halogens are free to move, so the names are of the starting forms.", "total_charge": 0, "method": {"search": "A learned potential (OrbMol-v2), with a correction for the solvent that we fitted to DFT, searched at random for the complexes, intermediates and saddles, with protons passing directly or by way of the other molecules. It kept only paths on which the named etchant breaks the named bond, though a water may bind the centre too, and which leave the cluster's other bonds whole. So an attack by another of the molecules, on another bond or on a capping group may be faster. Most of that search ran on a quicker network that we taught to copy the potential, which then refined the lowest. A further search sought only a 1,2-shift, in which the oxidant's O binds one end of the bond, and the other end moves on to it as the oxidant splits. All structures are closed shells, so no path by way of radicals, or of the solid's own electrons and holes, was searched.", "structures_and_vibrations": "B3LYP-D4 in PySCF, in a C-PCM continuum of water with SMD's radii (but at least 2 Å for metals), then converged the lowest candidates, followed each saddle downhill to both its ends by relaxations in short steps, and gave the vibrations, by differences of its forces. Its basis is def2-SVP on H to F, and def2-TZVP on heavier atoms without the main groups' f functions, with diffuse functions on N, chalcogens and halogens. Every structure, vibration and energy here is from DFT or beyond. ", "energies": "Final energies are single points by PySCF, in the def2-TZVPD basis with density fitting, in SMD's continuum of water at 25 °C, with SMD18's radii for Br and I and at least 2 Å for each metal. Elements past Kr have def2's scalar-relativistic core potentials, and there is no other relativity, no spin–orbit coupling and no counterpoise correction. The second continuum is C-PCM, with 1.2 times the van der Waals radii (1.32 Å for H, and at least 2.4 Å for metals) and no surface tensions. The values in a vacuum are on the same structures. There most ions with two or more negative charges don't bind their last electrons, which only the basis holds in. CCSD(T) is a composite estimate of its basis limit in a vacuum, with ωB97M-V's solvation energy added: Hartree–Fock in quadruple zeta, MP2's correlation extrapolated from triple and quadruple zeta (both by PySCF), and Psi4's DLPNO-CCSD(T) less its local MP2 in triple zeta, with its normal cut-offs, but for a tight one on pairs and looser ones on triples. The bases are jun-cc-pV(n+d)Z for H, B to F and Al to Cl, cc-pwCVnZ for the d block, and aug-cc-pwCVnZ less its highest diffuse shell for the heavier p block, with core potentials from Cu on. The d block's outer cores and the heavier p block's d shells are correlated, and other cores are frozen. On 14 small reactions of ours, the local approximation was 0.014 eV (0.6% of their mean size) from canonical CCSD(T) on average, and at most 0.04 eV (3%), and bound every complex a little too weakly.", "charges_and_bond_orders": "Charges, Wiberg's bond orders (both in intrinsic atomic orbitals) and frontier levels are ωB97M-V's in SMD. Atoms are numbered by their lines in that point's own structure, and angles are in degrees.", "free_energies": "A free energy adds to each method's energy the zero-point and thermal terms of a rigid rotor and harmonic oscillator, with Grimme's free-rotor entropy for soft modes, at 1 mol/L. Each state is the lowest arrangement that was found for it, with no symmetry number or entropy of conformers, so values are for one bond. Changes of conformer and of hydrogen bonds, the moves of protons away from an intermediate's centre or within the reactants' and products' complexes, and a metal's uptake of water are all taken to be fast.", "barriers_and_rates": "The barrier is the largest rise in free energy along the path, from the separate reactants, their complex, or any intermediate that is reached before that rise's top. B3LYP-D4, with estimated thermal terms, judges which minima off the path are so reached. But where such a minimum seemed deep enough to raise the barrier, and its way in lay within about 30 kJ/mol of that top, ωB97M-V at 25 °C settles it for all methods. Every method's barrier is along the path that is lowest by ωB97M-V, which needn't be its own lowest. Rates are Eyring's, with no tunnelling or recrossing. The continuum is that of pure water at 25 °C at every temperature, which is a rough stand-in for a hot or concentrated bath, and its own entropy is counted in the energy. Bringing molecules together costs a gas's entropy here, so a barrier from the separate reactants probably grows too fast with temperature, by roughly 15 kJ/mol in 100 K, and these rates give no reliable activation energy."}, "known_errors": "These calculations missed their check against measurements, in every method. On 31 measured rates of molecules in water, ωB97M-V's barriers are 13 kJ/mol (17%) off on average, which is over a hundredfold in rate. It orders 49 of 53 clearly different pairs of molecules' rates rightly, but its differences are about as far off as the measured ones are large. Against 19 etch rates of Si, Ge and their compounds, each taken as one site's barrier, it's 27 kJ/mol (30%) off, and orders only 16 of 21 clear pairs rightly, so it doesn't predict selectivities. Its 22 activation energies are 30 kJ/mol (51%) too low on average. No molecule tested an oxidation, fluoride's attack on Si, or any bond of Si or Ge but Si–O, and nothing tested HfO₂, ZrO₂, a low-k film or any III–V compound but AlN. For bonds of Ge, ωB97M-V rightly makes SiGe slower than Si in TMAH, but with a barrier 40 kJ/mol (46%) too high. That of Ge in H₂O₂ is 57 (83%) too high, which wrongly makes it slower than Si there, though it really etches far faster. In our oxidations by peroxides, ωB97M-V is on average 14 kJ/mol (about 12% of the barrier) above CCSD(T) at 100 highest saddles whose O–O is over 1.7 Å, by up to 49, but on average level with it at 292 shorter ones. So a barrier with a long O–O is probably too high, and its choice between two mechanisms with unlike O–O lengths is unreliable. The products' complex is the lowest oxidised form that was found, which may lie further steps beyond the last saddle. In our own tests, three new searches in place of the one, with an earlier and less thorough way of following them up, moved 102 barriers by 4 kJ/mol (6%) on average, 13 of them by over 10, and by at most 26. Converging and vibrating the structures again in a triple-zeta basis on every atom moved 21 smaller cases' barriers by 1.2 kJ/mol (1.4%) on average, and by at most 4. The forces leave out the grid's response. Adding it, on a finer grid, moved 34 structures' free energies by 0.3 kJ/mol on average (0.4% of a typical barrier), and by at most 3.", "separate_reactants": {"about": "The zero of every level is the cluster alone at 1 mol/L, and the etchant together with its waters at 1 mol/L, each in the continuum.", "cluster": {"centre": "Ge2", "centre's_charge": 0.05, "centre's_neighbours": [{"atoms": "Ge2–Si3", "group": "SiH₃, which leaves", "length_ang": 2.391, "bond_order": 1.0, "charge": 0.44}, {"atoms": "Ge2–Si1", "group": "SiH₃", "length_ang": 2.391, "bond_order": 1.0, "charge": 0.44, "angle_from_the_leaving_atom": 111}, {"atoms": "Ge2–H7", "group": "H", "length_ang": 1.545, "bond_order": 0.97, "charge": -0.07, "angle_from_the_leaving_atom": 109}, {"atoms": "Ge2–H8", "group": "H", "length_ang": 1.545, "bond_order": 0.97, "charge": -0.07, "angle_from_the_leaving_atom": 109}], "highest_filled_eV": -9.633, "lowest_empty_eV": 1.108}, "etchant_with_its_waters": {"molecules": "H₂O₂", "highest_filled_eV": -11.166}}, "mechanism": "oxidation in one step", "lowest_path_found": [{"point": "the reactants' complex", "molecules": "GeSi₂H₈ + H₂O₂", "free_energy_at_25_C_kJ_per_mol": {"ωB97M-V": 26.6, "PBE0-D3(BJ)": 25.8, "r²SCAN-D4": 26.7, "LC-ωPBE-D3(BJ)": 26.9, "CCSD(T)": 27.6, "ωB97M-V in C-PCM": 33.5}, "energy_without_thermal_terms_by_ωB97M-V_kJ_per_mol": -14.0, "centre": "Ge2", "centre's_charge": 0.05, "centre's_neighbours": [{"atoms": "Ge2–Si3", "group": "SiH₃, which leaves", "length_ang": 2.391, "bond_order": 1.0, "charge": 0.44}, {"atoms": "Ge2–Si1", "group": "SiH₃", "length_ang": 2.391, "bond_order": 1.0, "charge": 0.44, "angle_from_the_leaving_atom": 111}, {"atoms": "Ge2–H9", "group": "H", "length_ang": 1.547, "bond_order": 0.96, "charge": -0.08, "angle_from_the_leaving_atom": 109}, {"atoms": "Ge2–H10", "group": "H", "length_ang": 1.545, "bond_order": 0.97, "charge": -0.07, "angle_from_the_leaving_atom": 110}]}, {"point": "saddle 1", "what": "Between the two ends of its descents, Ge2–O5 forms, Si3–O5 forms, Ge2–Si3 breaks and O4–O5 breaks.", "unstable_mode_per_cm": "118i", "that_mode_mostly_changes": ["Si3–O5"], "free_energy_at_25_C_kJ_per_mol": {"ωB97M-V": 159.0, "PBE0-D3(BJ)": 164.3, "r²SCAN-D4": 156.2, "LC-ωPBE-D3(BJ)": 172.5, "CCSD(T)": 168.4, "ωB97M-V in C-PCM": 169.0}, "energy_without_thermal_terms_by_ωB97M-V_kJ_per_mol": 114.9, "centre": "Ge2", "centre's_charge": 0.03, "centre's_neighbours": [{"atoms": "Ge2–Si3", "group": "SiH₃(O), which leaves", "length_ang": 2.407, "bond_order": 0.94, "charge": 0.52}, {"atoms": "Ge2–Si1", "group": "SiH₃", "length_ang": 2.392, "bond_order": 1.0, "charge": 0.43, "angle_from_the_leaving_atom": 109}, {"atoms": "Ge2–O5", "group": "O(O)(Si)", "length_ang": 2.892, "bond_order": 0.04, "charge": -0.56, "hydrogen_bonds_accepted": 0, "angle_from_the_leaving_atom": 48}, {"atoms": "Ge2–H9", "group": "H", "length_ang": 1.55, "bond_order": 0.96, "charge": -0.09, "angle_from_the_leaving_atom": 108}, {"atoms": "Ge2–H10", "group": "H", "length_ang": 1.546, "bond_order": 0.96, "charge": -0.08, "angle_from_the_leaving_atom": 117}], "other_changing_bonds": [{"atoms": "Si3–O5", "length_ang": 2.207, "bond_order": 0.2}, {"atoms": "O4–O5", "length_ang": 1.496, "bond_order": 0.9}]}, {"point": "the products' complex", "molecules": "GeSi₂H₈O + H₂O", "free_energy_at_25_C_kJ_per_mol": {"ωB97M-V": -409.4, "PBE0-D3(BJ)": -389.9, "r²SCAN-D4": -400.1, "LC-ωPBE-D3(BJ)": -401.8, "CCSD(T)": -415.8, "ωB97M-V in C-PCM": -404.6}, "energy_without_thermal_terms_by_ωB97M-V_kJ_per_mol": -448.7, "centre": "Ge2", "centre's_charge": 0.65, "centre's_neighbours": [{"atoms": "Ge2–Si3", "group": "SiH₃(O), which leaves", "length_ang": 3.189, "bond_order": 0, "charge": 1.02}, {"atoms": "Ge2–Si1", "group": "SiH₃", "length_ang": 2.392, "bond_order": 0.97, "charge": 0.43}, {"atoms": "Ge2–O5", "group": "O(Si)", "length_ang": 1.845, "bond_order": 0.67, "charge": -0.97, "hydrogen_bonds_accepted": 1}, {"atoms": "Ge2–H9", "group": "H", "length_ang": 1.541, "bond_order": 0.94, "charge": -0.09}, {"atoms": "Ge2–H10", "group": "H", "length_ang": 1.538, "bond_order": 0.95, "charge": -0.08}]}], "barrier": {"at_25_C_kJ_per_mol": {"ωB97M-V": 159.0, "PBE0-D3(BJ)": 164.3, "r²SCAN-D4": 156.2, "LC-ωPBE-D3(BJ)": 172.5, "CCSD(T)": 168.4, "ωB97M-V in C-PCM": 169.0}, "range_over_the_methods_kJ_per_mol": 16.3, "that_range_as_percent_of_ωB97M-V's_barrier": 10, "by_ωB97M-V_it_runs": "from the separate reactants to saddle 1", "its_parts_by_ωB97M-V_kJ_per_mol": {"energy_in_a_vacuum": 173.1, "the_continuum": -58.2, "zero_point_energy": 6.1, "thermal_enthalpy": -0.1, "minus_T_times_entropy": 38.1}, "the_same_rise_by_the_structures'_B3LYP-D4_kJ_per_mol": 166.9}, "rates": [{"celsius": 25, "barrier_by_ωB97M-V_kJ_per_mol": 159.0, "log10_of_the_rate_per_second_with_1_mol_per_L_of_etchant": {"ωB97M-V": -15.1, "PBE0-D3(BJ)": -16.0, "r²SCAN-D4": -14.6, "LC-ωPBE-D3(BJ)": -17.4, "CCSD(T)": -16.7, "ωB97M-V in C-PCM": -16.8}, "log10_of_the_dilute_rate_constant_from_the_separate_reactants_by_ωB97M-V_L_per_mol_s": -15.1}, {"celsius": 80, "barrier_by_ωB97M-V_kJ_per_mol": 166.4, "log10_of_the_rate_per_second_with_1_mol_per_L_of_etchant": {"ωB97M-V": -11.8, "PBE0-D3(BJ)": -12.5, "r²SCAN-D4": -11.3, "LC-ωPBE-D3(BJ)": -13.7, "CCSD(T)": -13.1, "ωB97M-V in C-PCM": -13.2}}], "rival_saddles": [{"between_the_same_states_as": "saddle 1", "point": "saddle 2", "what": "Between the two ends of its descents, Ge2–O5 forms, Si3–O5 forms, Ge2–Si3 breaks, O4–O5 breaks and H15 moves from O5 to O4.", "unstable_mode_per_cm": "564i", "that_mode_mostly_changes": ["O4–O5", "Si3–O5", "Ge2–O5"], "free_energy_at_25_C_kJ_per_mol": {"ωB97M-V": 166.6, "PBE0-D3(BJ)": 140.2, "r²SCAN-D4": 98.5, "LC-ωPBE-D3(BJ)": 196.1, "CCSD(T)": 139.8, "ωB97M-V in C-PCM": 167.6}, "energy_without_thermal_terms_by_ωB97M-V_kJ_per_mol": 126.7, "centre": "Ge2", "centre's_charge": 0.11, "centre's_neighbours": [{"atoms": "Ge2–Si3", "group": "SiH₃(O), which leaves", "length_ang": 2.563, "bond_order": 0.66, "charge": 0.63}, {"atoms": "Ge2–Si1", "group": "SiH₃", "length_ang": 2.393, "bond_order": 0.99, "charge": 0.45, "angle_from_the_leaving_atom": 99}, {"atoms": "Ge2–O5", "group": "OH(O)(Si)", "length_ang": 2.638, "bond_order": 0.18, "charge": -0.46, "hydrogen_bonds_accepted": 0, "angle_from_the_leaving_atom": 44}, {"atoms": "Ge2–H9", "group": "H", "length_ang": 1.546, "bond_order": 0.95, "charge": -0.07, "angle_from_the_leaving_atom": 100}, {"atoms": "Ge2–H10", "group": "H", "length_ang": 1.54, "bond_order": 0.96, "charge": -0.07, "angle_from_the_leaving_atom": 124}], "other_changing_bonds": [{"atoms": "Si3–O5", "length_ang": 1.955, "bond_order": 0.36}, {"atoms": "O4–O5", "length_ang": 1.758, "bond_order": 0.67}]}], "net_reaction": {"about": "That bond's reaction with the neutral reagent, between separate molecules in the continuum with no explicit water, each at 1 mol/L but for water, which is pure. The path's own products may differ from these, as by taking up water. Against eight measured equilibria, ωB97M-V's net reactions are 28 kJ/mol (109%) too favourable for the four in which HF replaces a borate's OH, and 6 (47%) off on average for the rest.", "smiles": "OO + [SiH3][GeH2][SiH3] >> O + [SiH3][O][GeH2][SiH3]", "free_energy_at_25_C_kJ_per_mol": {"ωB97M-V": -418.4, "PBE0-D3(BJ)": -397.1, "r²SCAN-D4": -407.7, "LC-ωPBE-D3(BJ)": -411.7, "CCSD(T)": -424.4, "ωB97M-V in C-PCM": -416.4}, "energy_without_thermal_terms_by_ωB97M-V_kJ_per_mol": -433.1}, "starts_in_the_search": 20787, "doubts": ["Some of these results are doubtful; see the notes after them."], "series": ["Ge–SiH₃, with H or SiH₃ on the centre, in which what changes is the number of SiH₃ groups on the centre", "Ge(SiH₃)–SiH₃, with H or OH on the centre, in which what changes is the number of OH groups on the centre", "Ge(SiH₃)–SiH₃, with H or F on the centre, in which what changes is the number of F groups on the centre", "MH₂ with two M′H₃ groups, one of which leaves, in which what changes is the elements M and M′", "GeH₂(SiH₃)–SiH₃ with each etchant"], "structures_ang": {"the separate cluster": ["Si -1.481 -1.152 -0.720", "Ge -0.502 0.791 0.270", "Si 1.864 0.550 0.514", "H -1.223 -2.344 0.131", "H -2.951 -0.991 -0.875", "H -0.888 -1.396 -2.061", "H -0.806 2.025 -0.609", "H -1.141 1.042 1.655", "H 2.465 1.764 1.126", "H 2.170 -0.618 1.382", "H 2.494 0.328 -0.813"], "the reactants' complex": ["Si 1.659 -0.598 1.499", "Ge 1.089 0.026 -0.737", "Si -0.408 1.890 -0.765", "O -2.089 -1.593 0.554", "O -2.483 -1.467 -0.822", "H 0.428 -0.790 2.309", "H 2.441 -1.863 1.519", "H 2.476 0.472 2.130", "H 0.428 -1.175 -1.456", "H 2.372 0.370 -1.526", "H 0.251 3.086 -0.180", "H -1.612 1.570 0.048", "H -0.843 2.215 -2.149", "H -2.082 -0.668 0.864", "H -1.627 -1.475 -1.290"], "saddle 1": ["Si 0.495 -2.677 -0.255", "Ge -0.837 -0.970 0.762", "Si -0.975 0.916 -0.728", "O 1.199 2.847 0.292", "O 0.572 1.555 0.711", "H -0.009 -2.984 -1.621", "H 0.490 -3.941 0.531", "H 1.905 -2.219 -0.380", "H -2.266 -1.534 0.965", "H -0.272 -0.703 2.175", "H 0.114 1.107 -1.721", "H -2.046 0.330 -1.642", "H -1.665 2.163 -0.305", "H 2.152 2.661 0.148", "H 1.143 3.447 1.067"], "the products' complex": ["Si 1.933 1.382 -0.167", "Ge 0.603 -0.246 -1.308", "Si -1.000 -1.987 0.830", "O -2.160 1.665 0.480", "O -0.744 -0.664 -0.118", "H 1.077 2.543 0.182", "H 3.052 1.827 -1.035", "H 2.475 0.775 1.075", "H 1.314 -1.581 -1.604", "H -0.148 0.266 -2.548", "H -1.143 -3.212 0.001", "H -2.249 -1.754 1.594", "H 0.129 -2.190 1.776", "H -1.468 2.337 0.570", "H -1.671 0.839 0.272"], "saddle 2": ["Si 2.476 0.196 0.528", "Ge 0.225 0.494 1.284", "Si -0.937 -1.256 -0.184", "O -2.391 0.969 -2.180", "O -1.413 0.543 -0.783", "H 2.624 0.843 -0.800", "H 3.431 0.812 1.485", "H 2.770 -1.254 0.404", "H -0.039 -0.116 2.680", "H -0.171 1.982 1.313", "H -0.338 -1.513 -1.513", "H -2.357 -1.664 -0.055", "H -0.233 -2.254 0.708", "H -1.631 1.227 -2.731", "H -2.017 0.993 -0.157"]}, "notes_on_the_results": {"doubts": ["For saddle 2: Its closed shell is unstable: letting the spins polarise lowers PBE0's energy by 0.01 eV in a small basis, but the energies are the closed shell's.", "By PBE0-D3(BJ), r²SCAN-D4 and CCSD(T), saddle 2 is lower than saddle 1, so their own lowest path would cross that one."]}, "run_times": ["search by a learned potential (OrbMol-v2) plus a model of solvation, 3 runs (11 to 15 atoms): 19 to 863 s each on 16 vCPUs (AMD EPYC, Intel Xeon).", "convergence of saddles, with the descents to their ends, by B3LYP-D4 in C-PCM water, in PySCF, 3 runs (15 atoms): 226 to 495 s each on 4 vCPUs (AMD EPYC).", "relaxation of the lowest candidates by B3LYP-D4 in C-PCM water, in PySCF, 6 runs (3 to 15 atoms): 17 to 302 s each on 4 vCPUs (AMD EPYC, Intel Xeon).", "search by a learned potential (OrbMol-v2) plus a model of solvation, 2 runs (15 atoms): 211 to 229 s each on 32 vCPUs (AMD EPYC, Intel Xeon).", "vibrations by B3LYP-D4 in C-PCM water, in PySCF, 4 runs (15 atoms): 116 to 149 s each on 16 vCPUs (AMD EPYC).", "def2-TZVPD single points in PySCF, in four functionals in SMD water, and in ωB97M-V also in C-PCM and a vacuum, 9 runs (3 to 15 atoms): 18 to 247 s each on 4 vCPUs (AMD EPYC, Intel Xeon).", "vibrations by B3LYP-D4 in C-PCM water, in PySCF, 4 runs (3 to 12 atoms): 7 to 196 s each on 4 vCPUs (AMD EPYC).", "search by a learned potential (OrbMol-v2) plus a model of solvation, 2 runs (3 to 4 atoms): 10 to 60 s each on 4 vCPUs (AMD EPYC)."]}